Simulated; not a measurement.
{"formula": "Mg2VF6", "space_group": "P4_2/mnm", "property": "infrared spectrum", "method": {"name": "r²SCAN+U (U = 1 eV on V), from the harmonic vibrations at Γ and the Born charges, with those charges from Berry phases, and with the electronic permittivity in HSE06", "program": "dft", "known_error": "In our tests of r²SCAN on 200 measured infrared and Raman lines of 41 crystals, half of the frequencies were within 1.6% and nine in ten within 7%, soft ones worst, but no intensity was compared with a measurement; none of those tests was on a magnet."}, "notes": ["In our tests HSE06's electronic permittivity was 5% below the measured one in MnO, and 7 to 25% below PBEsol+U's in four oxides.", "By symmetry, the optical modes are 4A1g + 2B1g + 4B2g + 6Eg, seen in Raman spectra alone; 4A2u + 8Eu, seen in infrared spectra alone; and A1u + 2A2g + 5B1u + B2u, seen in neither.", "Only a few kinds of bond are examined in naming a mode's motion, so it may also stretch others.", "The lines are at their harmonic, transverse frequencies. Stability away from Γ wasn't calculated. Intensities are areas, averaged over directions and for a mole of the formula as it's written. A relative one has the largest as 100, and is null where symmetry forbids the line. Brackets give the direction of the field that is absorbed. Only the main shares of the kinetic energy are given.", "The remaining notes are on the crystal's structure and ground state.", "In our tests on five chlorides and bromides, the gap in r²SCAN with a U was up to 1.5 eV too narrow. We have tested no fluoride, whose gap may be several eV too narrow.", "r²SCAN+U can choose the wrong magnetic order, or give one to a crystal that really has none."], "caution": "The crystal's structure or ground state is in some doubt; see the notes after the results.", "structure": {"cell": {"a": 4.692, "c": 9.321}, "sites": [["Mg", "4e", 0, 0, 0.3332], ["V", "2a", 0, 0, 0], ["F", "4f", 0.3116, 0.3116, 0], ["F", "8j", 0.2996, 0.2996, 0.3265]], "relaxed_in": "r²SCAN+U (U = 1 eV on V)", "starting_structure": "a calculated one from the Alexandria database"}, "values": {"infrared_active_lines": 12, "strongest_line_cm-1": 456, "its_intensity_km_per_mol": 1019, "total_intensity_km_per_mol": 2316, "highest_polar_longitudinal_frequency_cm-1": 602, "lines": [{"frequency_cm-1": 75, "symmetry": "B1g", "relative_intensity": null, "raman_active": true, "kinetic_energy": "F 100%"}, {"frequency_cm-1": 137, "symmetry": "Eu (⊥ c)", "relative_intensity": 0, "raman_active": false, "kinetic_energy": "V 52%, F 37%"}, {"frequency_cm-1": 138, "symmetry": "Eg", "relative_intensity": null, "raman_active": true, "kinetic_energy": "F 63%, Mg 37%"}, {"frequency_cm-1": 151, "symmetry": "A2g", "relative_intensity": null, "raman_active": false, "kinetic_energy": "F 100%"}, {"frequency_cm-1": 158, "symmetry": "A1u", "relative_intensity": null, "raman_active": false, "kinetic_energy": "F 100%"}, {"frequency_cm-1": 182, "symmetry": "B1u", "relative_intensity": null, "raman_active": false, "kinetic_energy": "V 47%, F 37%, Mg 16%"}, {"frequency_cm-1": 194, "symmetry": "Eu (⊥ c)", "relative_intensity": 0, "raman_active": false, "kinetic_energy": "F 86%"}, {"frequency_cm-1": 208, "symmetry": "Eg", "relative_intensity": null, "raman_active": true, "kinetic_energy": "F 72%, Mg 28%"}, {"frequency_cm-1": 214, "symmetry": "B1g", "relative_intensity": null, "raman_active": true, "kinetic_energy": "F 100%"}, {"frequency_cm-1": 230, "symmetry": "Eu (⊥ c)", "relative_intensity": 22, "raman_active": false, "kinetic_energy": "F 76%, V 17%"}, {"frequency_cm-1": 246, "symmetry": "B1u", "relative_intensity": null, "raman_active": false, "kinetic_energy": "F 56%, Mg 30%"}, {"frequency_cm-1": 264, "symmetry": "B2u", "relative_intensity": null, "raman_active": false, "kinetic_energy": "F 100%"}, {"frequency_cm-1": 271, "symmetry": "A2g", "relative_intensity": null, "raman_active": false, "kinetic_energy": "F 100%"}, {"frequency_cm-1": 272, "symmetry": "B2g", "relative_intensity": null, "raman_active": true, "kinetic_energy": "F 65%, Mg 35%"}, {"frequency_cm-1": 277, "symmetry": "Eu (⊥ c)", "relative_intensity": 12, "raman_active": false, "kinetic_energy": "F 43%, Mg 34%, V 22%"}, {"frequency_cm-1": 292, "symmetry": "Eg", "relative_intensity": null, "raman_active": true, "kinetic_energy": "F 85%"}, {"frequency_cm-1": 309, "symmetry": "A2u (∥ c)", "relative_intensity": 0, "raman_active": false, "kinetic_energy": "F 45%, V 38%, Mg 17%"}, {"frequency_cm-1": 327, "symmetry": "Eg", "relative_intensity": null, "raman_active": true, "kinetic_energy": "F 56%, Mg 44%"}, {"frequency_cm-1": 354, "symmetry": "A1g", "relative_intensity": null, "raman_active": true, "kinetic_energy": "F 79%, Mg 21%"}, {"frequency_cm-1": 365, "symmetry": "Eu (⊥ c)", "relative_intensity": 0, "raman_active": false, "kinetic_energy": "F 65%, V 21%", "motion": "stretches V–F and Mg–F"}, {"frequency_cm-1": 379, "symmetry": "Eg", "relative_intensity": null, "raman_active": true, "kinetic_energy": "F 57%, Mg 43%", "motion": "stretches Mg–F"}, {"frequency_cm-1": 382, "symmetry": "B1u", "relative_intensity": null, "raman_active": false, "kinetic_energy": "F 94%", "motion": "stretches Mg–F"}, {"frequency_cm-1": 383, "symmetry": "A2u (∥ c)", "relative_intensity": 19, "raman_active": false, "kinetic_energy": "F 67%, V 33%", "motion": "stretches V–F"}, {"frequency_cm-1": 384, "symmetry": "Eu (⊥ c)", "relative_intensity": 7, "raman_active": false, "kinetic_energy": "Mg 73%, V 22%"}, {"frequency_cm-1": 415, "symmetry": "A2u (∥ c)", "relative_intensity": 61, "raman_active": false, "kinetic_energy": "Mg 52%, F 47%", "motion": "stretches Mg–F"}, {"frequency_cm-1": 416, "symmetry": "A1g", "relative_intensity": null, "raman_active": true, "kinetic_energy": "F 91%", "motion": "stretches V–F and Mg–F"}, {"frequency_cm-1": 420, "symmetry": "A1g", "relative_intensity": null, "raman_active": true, "kinetic_energy": "Mg 60%, F 40%", "motion": "stretches Mg–F"}, {"frequency_cm-1": 420, "symmetry": "B1u", "relative_intensity": null, "raman_active": false, "kinetic_energy": "F 63%, Mg 22%", "motion": "stretches Mg–F"}, {"frequency_cm-1": 430, "symmetry": "Eu (⊥ c)", "relative_intensity": 5, "raman_active": false, "kinetic_energy": "F 67%, V 21%", "motion": "stretches V–F and Mg–F"}, {"frequency_cm-1": 438, "symmetry": "Eg", "relative_intensity": null, "raman_active": true, "kinetic_energy": "F 67%, Mg 33%", "motion": "stretches Mg–F"}, {"frequency_cm-1": 452, "symmetry": "B2g", "relative_intensity": null, "raman_active": true, "kinetic_energy": "F 99%", "motion": "stretches V–F and Mg–F"}, {"frequency_cm-1": 456, "symmetry": "Eu (⊥ c)", "relative_intensity": 100, "raman_active": false, "kinetic_energy": "F 68%, Mg 24%", "motion": "stretches Mg–F"}, {"frequency_cm-1": 482, "symmetry": "A2u (∥ c)", "relative_intensity": 0, "raman_active": false, "kinetic_energy": "F 88%", "motion": "stretches Mg–F"}, {"frequency_cm-1": 516, "symmetry": "B2g", "relative_intensity": null, "raman_active": true, "kinetic_energy": "F 96%", "motion": "stretches Mg–F and V–F"}, {"frequency_cm-1": 519, "symmetry": "A1g", "relative_intensity": null, "raman_active": true, "kinetic_energy": "F 90%", "motion": "stretches Mg–F and V–F"}, {"frequency_cm-1": 531, "symmetry": "B1u", "relative_intensity": null, "raman_active": false, "kinetic_energy": "F 50%, Mg 27%, V 23%", "motion": "stretches Mg–F and V–F"}, {"frequency_cm-1": 571, "symmetry": "B2g", "relative_intensity": null, "raman_active": true, "kinetic_energy": "Mg 60%, F 40%", "motion": "stretches Mg–F"}]}, "ground_state": {"method": "r²SCAN+U", "program": "dft", "energy_above_hull_meV_per_atom": 4, "magnetic_order": "ferromagnetic", "kind_of_order_is_decided_in_this_method": false}, "notes_on_the_results": {"notes": ["The Born charges, as means over directions and each element's atoms, are 2.07 for Mg, 2.03 for V and −1.03 for F. A line's dipole needn't follow from the mean Born charges, since their principal values run from −1.46 to −0.70 for F.", "The remaining notes are on the crystal's structure and ground state.", "The magnetic order is undecided, since the lowest states are too close to rank with confidence.", "The gap depends on the order: in r²SCAN+U and on the same k-points, another state, with opposed spins and no net moment, has a gap that is 0.16 eV wider."]}, "run_times": {"this_property": ["r²SCAN+U finite-difference Γ-point phonons with their ground state (18 atoms, 64 k-points, spin-polarised): 73 s on 16 vCPUs (AMD EPYC).", "r²SCAN+U single point with Berry-phase polarisation (18 atoms, 144 k-points, spin-polarised): 22 s on 4 vCPUs (Intel Xeon).", "r²SCAN+U single point with Berry-phase polarisation, 12 runs (18 atoms, 144 k-points, spin-polarised): 12 to 32 s each on 16 vCPUs (AMD EPYC), summing to 3.8 min.", "HSE06 single point (18 atoms, 32 k-points, spin-polarised): 23 s on 16 vCPUs (AMD EPYC).", "HSE06 DFPT permittivity and Born charges with their ground state (18 atoms, 32 k-points, further k-points of its own for the field's response, spin-polarised): 2.0 min on 32 vCPUs (AMD EPYC).", "Together these used 2.5 vCPU-hours."]}}